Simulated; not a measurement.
{"formula": "BiTe", "space_group": "P-3m1", "property": "vacancy", "of": {"defect": "Bi vacancy", "charge": 0}, "method": {"name": "r²SCAN+rVV10 supercell, relaxed in a fixed cell", "program": "dft", "known_error": "In 25 pure metals the vacancy's energy was 0.3 eV from the measured one on average and up to 1.1 eV off; no alloy or metallic compound was checked, and of magnetic compounds only two oxides, whose O vacancies were 0.3 and 0.9 eV too high."}, "notes": ["An element's sites are numbered in the order in which the structure lists them.", "The values leave out spin–orbit coupling."], "caution": "The crystal's structure or ground state is in some doubt; see the notes after the results.", "structure": {"cell": {"a": 4.422, "c": 24.746}, "sites": [["Bi", "2c", 0, 0, 0.1277], ["Bi", "2d", "1/3", "2/3", 0.2911], ["Bi", "2d", "1/3", "2/3", 0.5335], ["Te", "2c", 0, 0, 0.3604], ["Te", "2d", "1/3", "2/3", 0.0593], ["Te", "2d", "1/3", "2/3", 0.7902]], "relaxed_in": "r²SCAN+rVV10", "starting_structure": "a measured one from the Crystallography Open Database"}, "values": {"formation_energy_with_its_atom_put_in_its_element_eV": null, "element_as": null, "change_of_net_moment_muB": null}, "ground_state": {"method": "r²SCAN+rVV10", "program": "dft", "energy_above_hull_meV_per_atom": 4, "magnetic_order": "none"}, "notes_on_the_results": {"notes": ["Its energy isn't settled. The electrons or holes that it frees crowd the bands of so small a supercell, which can make its energy far too high. In a supercell of 84 atoms that repeats every 11.7 Å, the calculation gave 1.14 eV for the vacancy on Bi2, against rhombohedral Bi (space group R-3m). A lone vacancy's energy in this crystal may be very different, so nothing here counts as a value. A learned potential (PET-OMat) gave DFT its first guess.", "The remaining notes are on the crystal's structure and ground state.", "The ground state's bands, in r²SCAN+rVV10, touch or overlap only slightly, and that functional can close a real gap.", "Spin–orbit coupling takes the ground state's density of states at the Fermi level from 0.02 to 0.07 per eV per atom."]}, "run_times": {"this_property": ["The learned potential PET-OMat, relaxations of a supercell with a vacancy (83 atoms, 3 defect positions): 35 s on 16 vCPUs (Intel Xeon).", "r²SCAN+rVV10 relaxation in a fixed cell, 7 runs (4 k-points): from 80 s (83 atoms, 5 steps) to 2.5 min (83 atoms, spin-polarised, 2 steps) on 16 vCPUs (AMD EPYC), summing to 13 min.", "r²SCAN+rVV10 single point, 12 runs (83 atoms): from 44 s (4 k-points) to 15 min (4 k-points, spin-polarised) on 16 vCPUs (AMD EPYC), summing to 49 min.", "r²SCAN+rVV10 single point, 2 runs (12 atoms): 11 s (28 k-points) and 33 s (168 k-points) on 4 vCPUs (AMD EPYC).", "Together these used 17 vCPU-hours.", "Its runs, timed or not, include those on the perfect crystal, but not any shared ones behind its element's energy."]}}